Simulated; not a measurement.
{"formula": "V8Mn2Fe", "space_group": "C2/m", "property": "plasma frequency and Fermi velocity", "method": {"name": "r²SCAN", "program": "The DFT code and BoltzTraP2 26.3.1", "known_error": "In our tests on 28 metals, its plasma frequencies missed the measured ones by 13% in the median and were mostly too high, most of all in the magnets Fe and FeSn, at 1.7 and 2.6 times the measured."}, "notes": ["The sums over the Fermi surface are at 300 K, without spin–orbit coupling. The plasma frequency is Drude's, unscreened. All electrons are taken to have one mean free path λ, which isn't calculated. Correlations that make electrons heavier are left out.", "These are the figures of the magnetic order that is given, and can change much with that order.", "The remaining notes are on the crystal's structure and ground state.", "r²SCAN puts the magnetic metals Cr, Fe and Co too low in energy beside many of their compounds, so one that has been made can seem unstable, most of all where that element is among its competing phases.", "r²SCAN can give a metal moments that are too large, or that the real one lacks, and can choose the wrong order."], "caution": "Some of these results are doubtful; see the notes after them.", "structure": {"cell": {"a": 12.22, "b": 4.081, "c": 6.427, "beta": 121.09}, "sites": [["V", "4i", 0.0936, 0, 0.4534], ["V", "4i", 0.1808, 0, 0.9149], ["V", "4i", 0.3628, 0, 0.8143], ["V", "4i", 0.4525, 0, 0.2739], ["Mn", "4i", 0.2722, 0, 0.3656], ["Fe", "2a", 0, 0, 0]], "relaxed_in": "r²SCAN", "starting_structure": "a calculated one from the Alexandria database"}, "values": {"plasma_frequency_eV": 4.33, "rms_fermi_velocity_1e5_m_per_s": 4.1, "resistivity_times_mean_free_path_1e-16_ohm_m2": 12.0, "lowest_plasma_frequency_eV": 4.15, "highest_plasma_frequency_eV": 4.51, "resistivity_times_mean_free_path_along_best_axis_1e-16_ohm_m2": 11.1, "resistivity_times_mean_free_path_along_worst_axis_1e-16_ohm_m2": 12.7, "spin_polarisation_of_current_percent": 36}, "ground_state": {"method": "r²SCAN", "program": "dft", "energy_above_hull_meV_per_atom": 21, "magnetic_order": "ferrimagnetic"}, "notes_on_the_results": {"notes": ["The plasma frequency is 4.51 eV along b, 4.31 at 5° from [10−1] and 4.15 at 25° from the normal to the ab plane, with a root mean square of 4.33.", "The resistivity times λ is 11.1 × 10⁻¹⁶ Ω m² along b, 12.2 at 2° from a and 12.7 at 2° from the normal to the ab plane, with a harmonic mean of 12.0.", "The mean plasma frequency is 3.56 eV for the majority spin and 2.45 eV for the minority spin, which add in squares. In these sums the two spins have 0.28 and 0.25 states per eV and atom, with root-mean-square velocities of 4.67 and 3.37 × 10⁵ m/s. With one relaxation time, the current's spin polarisation is 36%, in favour of the majority spin.", "A check of the slopes at some points suggests that the interpolation makes the plasma frequency about 3% too low."]}, "run_times": {"this_property": ["r²SCAN single point with band energies, 29 runs (11 atoms, 648 k-points, spin-polarised): from 40 s (bands at 164 k-points) to 78 s (bands at 605 k-points) on 16 vCPUs, summing to 25 min.", "BoltzTraP2, band interpolation and Boltzmann transport, 3 runs (11 atoms): from 8 s (15 bands, 164 irreducible k-points) to 19 s (16 bands, 1,214 irreducible k-points) on 4 vCPUs (AMD EPYC), summing to 38 s.", "BoltzTraP2, band interpolation and Boltzmann transport, 2 runs (11 atoms): 38 s (15 bands, 3,634 irreducible k-points) and 3.4 min (16 bands, 8,938 irreducible k-points) on 32 vCPUs (Intel Xeon).", "Together these used 8.9 vCPU-hours."]}}